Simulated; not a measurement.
{"material": "amorphous SiO₂/largely crystalline HfO₂ with an oxide layer of 75% Ta and 25% Ba", "family": "dipole layers between amorphous silica and largely crystalline hafnia", "design": {"dopant": "Ta", "codopant": "Ba", "share": 25}, "added_cations_1e14_per_cm2": {"Ba": 1.81, "Ta": 5.44}, "method": "Learned potentials made this structure. NEP89 quenched the two films, and PET-MAD relaxed them, and then, with every mass set to 25 u, melted the middle of the stack at 5000 K, held it at 3200 K for 4.5 ps, cooled it to 1400 K in 9 ps and then to 100 K, and relaxed it. r²SCAN at 500 eV (PAW, Γ point, dipole correction) then relaxed it for up to 12 steps, towards 0.12 eV/Å. Atoms tagged 0 stayed where the potentials put them, and those tagged 2 moved as one body. The undoped stacks' and crystalline oxides' values were calculated beforehand in the DFT code, with the same PAW files. A threshold shift is the vacuum step of a blank, which is the same stack with a layer of HfO₂, less this stack's.", "check_against_measurements": "This method missed its check: for six elements, differences between mean shifts were 0.32 V off, where 0.25 was allowed and predicting no change gives 0.44. That supports a large change's direction, and not its size. The other quantities are unchecked. No measured shift was compared for Ba.", "limits": "There is no silicon channel, gate metal or fixed charge, and the layer was put at the interface by hand. The potentials have no explicit long-range electrostatics. PET-MAD's energies favour large dipoles more than r²SCAN's do, so it probably exaggerates differences between layers. The slab's free faces can set its gap. The melt's height is fixed by an assumed volume for each oxide, which the added thickness mostly repeats.", "note": "This is one small glass. Its step scatters from glass to glass by 0.6 to 1.2 V, depending on the layer, so only the mean of many is a prediction. A state's shares are as the DFT code divides it among the atoms, and another division would give other shares.", "zero_of_the_shifts": "The blank only adds HfO₂ to HfO₂, which should shift nothing, yet its vacuum step lies 0.26 ± 0.05 V from that of the stack with no layer, for an unknown cause. So the zero of these shifts is unsure by about that much, and those from the blank were mostly more negative than the measured ones.", "threshold_shift_of_all_cells_V": {"mean": -0.51, "standard_error": 0.082, "cells": 127, "mean_from_the_stack_with_no_layer": -0.246}, "r2SCAN": {"vacuum_step_hafnia_less_silica_eV": 0.277, "slab_gap_eV": 3.715, "highest_filled_state_shares": {"O": 0.95, "Si": 0.0, "Hf": 0.03, "Ta": 0.02, "Ba": 0.0}, "lowest_empty_state_shares": {"O": 0.68, "Si": 0.31, "Hf": 0.0, "Ta": 0.0, "Ba": 0.0}, "threshold_shift_V": -1.073, "largest_force_left_eV_per_angstrom": 0.107, "dopants": {"Ba": {"effective_coordination_number": 5.08, "oxygen_bond_angstrom": 2.665, "share_of_its_oxygens_on_Si": 0.4, "share_of_its_oxygens_on_Hf": 0.4}, "Ta": {"effective_coordination_number": 4.81, "oxygen_bond_angstrom": 1.92, "share_of_its_oxygens_on_Si": 0.26, "share_of_its_oxygens_on_Hf": 0.52}}, "Si_O_Si_bridges": 43, "oxygens_on_one_Si": 9, "O_O_bonds": 0}, "structure_from_the_learned_potentials": {"cell_angstrom": [10.5, 10.5, 30.0], "elements": "O Si O O Si O O O Si O O O Si Si O O Si O O Si Si Si O O O O O O O Si Si O O Si O Si Si O Si O O O O O O O Si O O Si O Si O Si O Si O O O Si O O O Si O O Si Si O O O O O O Hf O O Hf O Hf O Hf O O Hf O O O O O O Hf O O Hf Hf O O Hf O Hf O O O O O O Hf Hf Hf O Hf O Hf Hf O Hf O O O O Hf O O O Hf Hf O O Hf O O O Hf O O Hf O O O Hf O O O O O O Ta O O Ba O O O O Ta O Ta Ta O O Ta O O O Ba O Ta O", "tags": "1110100111100111100000000110110111001101000010001111101001101001000010112221222212112121221121211111221121111122211211221122122112221211122212211111111111111111111111111", "positions_angstrom": [[10.298, 9.414, 12.934], [9.307, 10.287, 11.971], [5.95, 6.122, 9.331], [5.727, 4.44, 7.47], [3.118, 9.168, 10.285], [9.86, 3.636, 6.07], [4.069, 10.345, 7.809], [7.654, 7.93, 10.737], [0.788, 1.8, 11.779], [6.905, 3.818, 9.847], [4.394, 8.149, 10.029], [3.89, 1.062, 5.466], [5.192, 7.603, 6.254], [5.148, 7.651, 14.273], [0.796, 5.817, 10.555], [3.165, 5.892, 9.45], [1.672, 6.606, 9.423], [2.062, 2.992, 5.819], [9.553, 6.292, 6.228], [6.739, 4.906, 8.627], [4.602, 10.347, 6.263], [10.162, 10.208, 6.696], [0.714, 2.523, 8.006], [4.682, 3.587, 5.382], [3.867, 2.398, 7.725], [5.435, 2.25, 18.981], [1.773, 1.085, 12.778], [0.279, 1.008, 5.899], [8.972, 2.291, 9.489], [8.521, 8.694, 9.563], [3.622, 2.554, 6.105], [0.228, 5.449, 13.108], [4.616, 3.417, 11.437], [7.381, 8.368, 12.31], [6.201, 0.14, 6.431], [4.479, 6.776, 9.098], [9.652, 8.427, 14.08], [0.866, 1.339, 10.231], [4.22, 1.172, 8.751], [5.53, 1.64, 9.561], [7.399, 4.626, 5.494], [4.439, 8.884, 5.556], [8.222, 4.952, 7.941], [5.248, 6.187, 5.46], [5.924, 8.085, 12.87], [1.017, 6.368, 7.936], [5.783, 4.693, 5.877], [9.318, 7.638, 8.564], [0.203, 7.425, 14.75], [0.116, 4.821, 11.675], [4.189, 0.764, 13.766], [5.791, 2.696, 10.766], [9.714, 1.364, 12.117], [8.778, 4.847, 6.394], [7.771, 9.968, 12.396], [7.301, 9.563, 6.934], [8.658, 9.953, 6.155], [0.976, 3.418, 11.738], [3.368, 0.286, 9.939], [10.303, 7.266, 7.32], [7.187, 2.297, 11.557], [10.142, 0.188, 8.25], [4.367, 7.405, 7.625], [8.262, 3.12, 10.661], [7.586, 9.566, 8.536], [0.325, 8.695, 6.666], [10.347, 1.604, 9.017], [0.586, 2.57, 6.391], [9.108, 4.348, 11.22], [6.732, 8.081, 6.531], [9.453, 9.704, 10.452], [1.882, 8.226, 9.629], [8.756, 9.458, 22.604], [5.257, 6.735, 22.803], [1.758, 8.209, 24.189], [3.385, 8.038, 20.292], [3.499, 1.813, 24.612], [0.003, 0.373, 23.082], [5.25, 4.206, 22.606], [0.004, 5.622, 23.089], [0.026, 2.844, 20.643], [5.259, 8.208, 24.193], [3.438, 2.857, 20.512], [1.551, 3.021, 18.638], [7.005, 0.371, 23.09], [0.174, 8.091, 20.439], [7.002, 1.811, 24.618], [1.766, 5.857, 19.132], [0.007, 9.504, 24.556], [1.755, 6.734, 22.801], [8.623, 7.815, 18.937], [10.479, 1.385, 19.219], [1.753, 1.485, 22.797], [0.066, 0.836, 17.174], [8.751, 2.958, 24.194], [1.794, 9.317, 20.531], [6.674, 10.494, 17.791], [3.753, 8.491, 14.15], [7.106, 6.604, 19.552], [8.635, 2.486, 18.811], [1.751, 2.957, 24.19], [7.01, 9.504, 24.566], [10.45, 5.884, 17.005], [4.335, 10.35, 16.167], [3.506, 7.065, 24.612], [1.753, 0.263, 19.115], [3.593, 5.318, 20.871], [5.291, 3.853, 20.482], [3.714, 6.47, 18.803], [2.31, 3.678, 16.798], [0.003, 1.81, 24.614], [3.504, 5.622, 23.087], [8.756, 6.735, 22.802], [3.479, 1.378, 19.142], [1.729, 4.227, 20.429], [8.754, 1.488, 22.8], [10.35, 6.631, 18.848], [8.643, 5.302, 18.994], [3.509, 9.507, 24.564], [0.008, 7.062, 24.617], [0.042, 0.104, 20.991], [8.871, 9.121, 20.506], [5.262, 9.455, 22.607], [5.255, 1.484, 22.804], [3.542, 0.086, 21.032], [8.758, 8.208, 24.19], [7.004, 5.62, 23.091], [8.866, 0.086, 19.186], [4.515, 10.151, 18.86], [3.504, 0.371, 23.087], [6.994, 4.253, 24.567], [1.761, 9.456, 22.603], [7.017, 5.283, 21.052], [5.251, 2.959, 24.192], [6.794, 0.129, 20.73], [10.453, 5.364, 20.886], [5.166, 9.148, 20.512], [8.745, 4.207, 22.609], [7.008, 7.061, 24.618], [1.751, 4.206, 22.607], [8.77, 3.91, 20.475], [10.496, 4.253, 24.563], [3.5, 4.256, 24.564], [7.062, 2.782, 20.733], [5.507, 5.281, 18.975], [2.735, 9.225, 11.85], [8.556, 5.046, 15.1], [7.141, 1.24, 19.137], [3.692, 7.937, 17.388], [0.985, 4.056, 15.361], [3.186, 4.741, 13.05], [4.939, 6.078, 14.295], [8.437, 7.647, 13.334], [5.933, 8.123, 15.66], [0.568, 8.433, 17.755], [0.32, 9.692, 16.44], [3.406, 1.958, 17.171], [10.27, 5.513, 15.165], [5.18, 9.096, 17.2], [9.273, 9.39, 15.36], [7.032, 8.076, 20.946], [4.476, 1.673, 15.485], [3.488, 5.111, 17.279], [5.662, 7.858, 18.838], [3.541, 3.281, 15.089], [6.216, 4.807, 16.145], [6.123, 2.289, 15.681], [2.798, 10.042, 13.563], [1.663, 9.98, 15.117]]}, "structure_after_r2SCAN": {"cell_angstrom": [10.5, 10.5, 30.0], "elements": "O Si O O Si O O O Si O O O Si Si O O Si O O Si Si Si O O O O O O O Si Si O O Si O Si Si O Si O O O O O O O Si O O Si O Si O Si O Si O O O Si O O O Si O O Si Si O O O O O O Hf O O Hf O Hf O Hf O O Hf O O O O O O Hf O O Hf Hf O O Hf O Hf O O O O O O Hf Hf Hf O Hf O Hf Hf O Hf O O O O Hf O O O Hf Hf O O Hf O O O Hf O O Hf O O O Hf O O O O O O Ta O O Ba O O O O Ta O Ta Ta O O Ta O O O Ba O Ta O", "tags": "1110100111100111100000000110110111001101000010001111101001101001000010112221222212112121221121211111221121111122211211221122122112221211122212211111111111111111111111111", "positions_angstrom": [[10.339, 9.394, 12.897], [9.356, 10.292, 11.964], [5.953, 6.123, 9.323], [5.727, 4.44, 7.47], [3.13, 9.164, 10.29], [9.86, 3.636, 6.07], [4.069, 10.345, 7.809], [7.716, 7.926, 10.738], [0.839, 1.812, 11.769], [6.916, 3.814, 9.836], [4.406, 8.146, 10.024], [3.89, 1.062, 5.466], [5.192, 7.603, 6.254], [5.266, 7.694, 14.242], [0.788, 5.809, 10.513], [3.171, 5.884, 9.43], [1.681, 6.604, 9.417], [2.062, 2.992, 5.819], [9.553, 6.292, 6.228], [6.739, 4.906, 8.627], [4.602, 10.347, 6.263], [10.162, 10.208, 6.696], [0.714, 2.523, 8.006], [4.682, 3.587, 5.382], [3.867, 2.398, 7.725], [5.792, 2.344, 18.88], [1.86, 1.107, 12.728], [0.279, 1.008, 5.899], [8.966, 2.284, 9.482], [8.544, 8.71, 9.564], [3.622, 2.554, 6.105], [0.269, 5.51, 13.063], [4.607, 3.429, 11.376], [7.441, 8.387, 12.307], [6.201, 0.14, 6.431], [4.479, 6.776, 9.098], [9.708, 8.448, 14.091], [0.885, 1.356, 10.214], [4.22, 1.172, 8.751], [5.545, 1.636, 9.539], [7.399, 4.626, 5.494], [4.439, 8.884, 5.556], [8.222, 4.952, 7.941], [5.248, 6.187, 5.46], [5.966, 8.111, 12.795], [1.017, 6.368, 7.936], [5.783, 4.693, 5.877], [9.318, 7.638, 8.564], [0.276, 7.453, 14.757], [0.144, 4.825, 11.661], [4.332, 0.846, 13.646], [5.797, 2.695, 10.749], [9.762, 1.371, 12.106], [8.778, 4.847, 6.394], [7.818, 9.988, 12.375], [7.301, 9.563, 6.934], [8.658, 9.953, 6.155], [1.004, 3.431, 11.726], [3.377, 0.283, 9.933], [10.303, 7.266, 7.32], [7.183, 2.304, 11.558], [10.142, 0.188, 8.25], [4.367, 7.405, 7.625], [8.272, 3.114, 10.67], [7.586, 9.566, 8.536], [0.325, 8.695, 6.666], [10.347, 1.604, 9.017], [0.586, 2.57, 6.391], [9.13, 4.334, 11.219], [6.732, 8.081, 6.531], [9.479, 9.733, 10.429], [1.898, 8.22, 9.626], [9.137, 9.537, 22.502], [5.637, 6.814, 22.702], [2.138, 8.288, 24.088], [3.776, 8.135, 20.22], [3.879, 1.893, 24.511], [0.384, 0.452, 22.981], [5.63, 4.285, 22.505], [0.384, 5.701, 22.988], [0.401, 2.93, 20.554], [5.639, 8.288, 24.092], [3.798, 2.954, 20.41], [1.903, 3.116, 18.539], [7.385, 0.45, 22.989], [0.576, 8.173, 20.312], [7.383, 1.89, 24.516], [2.151, 5.98, 19.126], [0.387, 9.584, 24.455], [2.135, 6.814, 22.7], [9.008, 7.881, 18.851], [10.842, 1.462, 19.143], [2.134, 1.564, 22.696], [0.355, 0.926, 17.097], [9.131, 3.037, 24.092], [2.187, 9.41, 20.441], [7.011, 10.567, 17.713], [3.885, 8.558, 14.15], [7.475, 6.691, 19.445], [9.005, 2.558, 18.725], [2.132, 3.036, 24.089], [7.39, 9.584, 24.465], [11.049, 5.76, 16.98], [4.635, 10.437, 16.064], [3.887, 7.144, 24.511], [2.115, 0.345, 19.006], [4.005, 5.402, 20.767], [5.664, 3.939, 20.384], [4.08, 6.55, 18.752], [2.601, 3.805, 16.694], [0.384, 1.889, 24.512], [3.885, 5.701, 22.986], [9.136, 6.815, 22.701], [3.83, 1.481, 19.027], [2.106, 4.302, 20.342], [9.134, 1.567, 22.699], [10.722, 6.669, 18.783], [9.019, 5.378, 18.879], [3.889, 9.586, 24.463], [0.388, 7.142, 24.516], [0.423, 0.177, 20.888], [9.264, 9.18, 20.414], [5.642, 9.535, 22.506], [5.635, 1.563, 22.702], [3.921, 0.19, 20.924], [9.138, 8.288, 24.089], [7.384, 5.7, 22.99], [9.223, 0.154, 19.11], [4.833, 10.234, 18.751], [3.884, 0.45, 22.986], [7.375, 4.332, 24.466], [2.141, 9.535, 22.502], [7.394, 5.363, 20.938], [5.631, 3.038, 24.091], [7.139, 0.227, 20.64], [10.802, 5.449, 20.771], [5.543, 9.25, 20.414], [9.126, 4.287, 22.508], [7.389, 7.14, 24.517], [2.132, 4.285, 22.506], [9.136, 3.99, 20.376], [10.877, 4.332, 24.462], [3.88, 4.335, 24.463], [7.432, 2.859, 20.632], [5.88, 5.362, 18.861], [2.772, 9.202, 11.852], [8.864, 5.007, 15.264], [7.502, 1.32, 19.053], [3.992, 8.036, 17.347], [1.378, 4.12, 15.099], [3.241, 4.816, 13.047], [5.051, 6.123, 14.247], [8.468, 7.679, 13.368], [6.146, 8.174, 15.552], [0.818, 8.469, 17.614], [0.479, 9.765, 16.375], [3.717, 2.081, 17.055], [10.559, 5.518, 15.163], [5.475, 9.185, 17.127], [9.387, 9.46, 15.338], [7.406, 8.161, 20.838], [4.758, 1.744, 15.365], [3.802, 5.19, 17.224], [6.03, 7.956, 18.73], [3.92, 3.426, 15.024], [6.389, 4.832, 16.053], [6.429, 2.288, 15.53], [2.953, 10.1, 13.532], [1.808, 10.039, 15.045]]}, "run_times": ["melt and quench of 2 cells with the learned potential PET-MAD, 64 runs (169 atoms): 2,035 to 5,130 s each on 4 vCPUs (AMD EPYC, Intel Xeon).", "r²SCAN relaxation, 128 runs (169 atoms): 124 to 1,449 s each on 16 vCPUs (AMD EPYC, Intel Xeon).", "HSE06 single point, 4 runs (169 atoms): 440 to 736 s each on 16 vCPUs (AMD EPYC, Intel Xeon)."]}